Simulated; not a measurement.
{"formula": "Y2ScIrGa3Ge2", "space_group": "Amm2", "property": "plasma frequency and Fermi velocity", "method": {"name": "r²SCAN", "program": "The DFT code and BoltzTraP2 26.3.1", "known_error": "In our tests on 28 metals, its plasma frequencies missed the measured ones by 13% in the median and were mostly too high, most of all in the magnets Fe and FeSn, at 1.7 and 2.6 times the measured."}, "notes": ["BoltzTraP2 interpolated the bands from 217 irreducible k-points. The sums over the Fermi surface are at 300 K, without spin–orbit coupling. The plasma frequency is Drude's, unscreened. All electrons are taken to have one mean free path λ, which isn't calculated. Correlations that make electrons heavier are left out."], "values": {"plasma_frequency_eV": 2.81, "rms_fermi_velocity_1e5_m_per_s": 4.85, "resistivity_times_mean_free_path_1e-16_ohm_m2": 31.3, "lowest_plasma_frequency_eV": 2.58, "highest_plasma_frequency_eV": 3.15, "resistivity_times_mean_free_path_along_best_axis_1e-16_ohm_m2": 22.4, "resistivity_times_mean_free_path_along_worst_axis_1e-16_ohm_m2": 39.3}, "structure": {"cell": {"a": 4.154, "b": 11.795, "c": 6.929}, "sites": [["Y", "4d", 0, 0.2061, 0], ["Sc", "2a", 0, 0, 0.3861], ["Ir", "2a", 0, 0, 0.7776], ["Ga", "2b", 0.5, 0, 0.0209], ["Ga", "4e", 0.5, 0.1168, 0.6716], ["Ge", "4e", 0.5, 0.1599, 0.292]], "relaxed_in": "r²SCAN", "starting_structure": "a calculated one from the Open Quantum Materials Database"}, "ground_state": {"method": "r²SCAN", "program": "dft", "energy_above_hull_meV_per_atom": 3, "magnetic_order": "none"}, "notes_on_the_results": {"notes": ["The plasma frequency is 3.15 eV along a, 2.66 along c and 2.58 along b, with a root mean square of 2.81. On their own k-mesh, these sums have 0.24 states per eV and atom at the Fermi level.", "The resistivity times λ is 22.4 × 10⁻¹⁶ Ω m² along a, 39.0 along b and 39.3 along c, with a harmonic mean of 31.3."]}, "run_times": {"this_property": ["r²SCAN single point with band energies (9 atoms, 288 k-points, bands at 80 k-points): 32 s on 4 vCPUs (AMD EPYC).", "r²SCAN single point with band energies, 2 runs (9 atoms, 288 k-points): 15 s (bands at 217 k-points) and 19 s (bands at 320 k-points) on 16 vCPUs (AMD EPYC).", "BoltzTraP2, band interpolation and Boltzmann transport, 2 runs (9 atoms, 5 bands): 3 s (217 irreducible k-points) and 4 s (80 irreducible k-points) on 4 vCPUs.", "Together these used 12 vCPU-minutes."]}}